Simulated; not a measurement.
{"material": "amorphous SiO₂/largely crystalline HfO₂ with an oxide layer of Y, at 10.9×10¹⁴ cations/cm²", "family": "thinner and thicker dipole layers between amorphous silica and largely crystalline hafnia", "design": {"dopant": "Y", "codopant": null, "share": 50, "cations": 12}, "added_cations_1e14_per_cm2": {"Y": 10.88}, "method": "Learned potentials made this structure. NEP89 quenched the two films, and PET-MAD relaxed them, and then, with every mass set to 25 u, melted the middle of the stack at 5000 K, held it at 3200 K for 4.5 ps, cooled it to 1400 K in 9 ps and then to 100 K, and relaxed it. r²SCAN at 500 eV (PAW, Γ point, dipole correction) then relaxed it for up to 12 steps, towards 0.12 eV/Å. Atoms tagged 0 stayed where the potentials put them, and those tagged 2 moved as one body. The undoped stacks' and crystalline oxides' values were calculated beforehand in the DFT code, with the same PAW files. A threshold shift is the vacuum step of a blank, which is the same stack with a layer of HfO₂, less this stack's. The blank's layer has as many cations as this one. What HSE06 adds to the blank is taken from a blank with eight. No cell was tested for whether bonds still join the silica to the hafnia.", "check_against_measurements": "At this dose the method failed its check. With La, Al and Y, mean shifts from the blank were 0.37 V off, where predicting no shift gives 0.29, though the three came out in the measured order. From the stack with no layer, which wasn't the check's zero, they were 0.20 V off. The measured values were interpolated or scaled from other doses, and the other elements and quantities are unchecked at this one. Measured with Y alone, in other stacks: −0.14 V for 0.1 nm of its oxide, and −0.22 V for 0.7 nm (Zheng et al., IEEE Transactions on Electron Devices, 2022).", "limits": "There is no silicon channel, gate metal or fixed charge, and the layer was put at the interface by hand. The potentials have no explicit long-range electrostatics. PET-MAD's energies favour large dipoles more than r²SCAN's do, so it probably exaggerates differences between layers. The slab's free faces can set its gap. The melt's height is fixed by an assumed volume for each oxide, which the added thickness mostly repeats.", "note": "This is one small glass. Its step scatters from glass to glass by 0.6 to 1.2 V, depending on the layer, so only the mean of many is a prediction. A state's shares are as the DFT code divides it among the atoms, and another division would give other shares.", "zero_of_the_shifts": "The blank only adds HfO₂ to HfO₂, which should shift nothing, yet its vacuum step lies 0.41 ± 0.05 V from that of the stack with no layer, for an unknown cause. So the zero of these shifts is unsure by about that much, and those from the blank were mostly more negative than the measured ones.", "threshold_shift_of_all_cells_V": {"mean": -0.667, "standard_error": 0.079, "cells": 128, "mean_from_the_stack_with_no_layer": -0.257}, "r2SCAN": {"vacuum_step_hafnia_less_silica_eV": -2.385, "slab_gap_eV": 3.424, "highest_filled_state_shares": {"Si": 0.02, "O": 0.95, "Hf": 0.0, "Y": 0.03}, "lowest_empty_state_shares": {"Si": 0.0, "O": 0.41, "Hf": 0.58, "Y": 0.02}, "threshold_shift_V": 0.957, "largest_force_left_eV_per_angstrom": 0.108, "dopants": {"Y": {"effective_coordination_number": 5.01, "oxygen_bond_angstrom": 2.242, "share_of_its_oxygens_on_Si": 0.48, "share_of_its_oxygens_on_Hf": 0.52}}, "Si_O_Si_bridges": 40, "oxygens_on_one_Si": 17, "O_O_bonds": 0}, "structure_from_the_learned_potentials": {"cell_angstrom": [10.5, 10.5, 31.0], "elements": "Si Si O O O Si O Si Si O O Si O O Si O O O O O O Si O O Si Si Si Si O O O Si O O O O Si O Si O O O O O Si O O O Si O O Si O Si O O Si O O O Si O Si O O O O O Si O Si O O O O Hf O Hf O Hf O O Hf O Hf Hf O O Hf O O O Hf O Hf O Hf O O O Hf O Hf O Hf Hf O Hf O O O O O O O O O O O O Hf O O O O Hf Hf O O Hf O O O Hf Hf Hf O Hf O O Hf O O O O Y O O Y O O Y O O Y O Y Y Y O O O Y O Y Y Y O O Y O O O O", "tags": "011011000100011110110110101111011001110111111100100100111010000011000100212111112222122221121212211111221112212111212121221212121222212221112211111111111111111111111111111111", "positions_angstrom": [[5.265, 9.789, 6.43], [7.634, 5.689, 9.509], [1.344, 7.706, 14.138], [4.364, 3.748, 6.834], [8.738, 5.18, 10.652], [1.181, 8.731, 12.906], [2.082, 4.79, 7.485], [4.171, 7.804, 8.443], [0.012, 1.104, 7.157], [3.663, 10.482, 11.974], [4.382, 6.175, 8.162], [0.307, 8.926, 6.165], [2.952, 1.602, 7.64], [10.011, 2.087, 16.218], [9.069, 9.085, 11.363], [4.473, 3.298, 15.874], [5.031, 5.633, 17.212], [5.263, 8.869, 7.807], [9.685, 2.826, 11.243], [7.668, 8.552, 11.944], [6.665, 4.502, 8.955], [4.427, 2.361, 14.371], [1.802, 2.914, 9.411], [0.81, 10.486, 6.268], [10.038, 1.396, 11.917], [8.231, 9.89, 6.402], [1.97, 6.378, 14.934], [6.645, 7.255, 11.911], [1.757, 10.131, 13.641], [1.177, 1.214, 11.749], [0.596, 0.721, 8.655], [5.577, 4.156, 16.715], [7.972, 0.638, 15.623], [3.448, 6.298, 5.794], [4.139, 8.991, 5.504], [6.979, 6.058, 13.019], [3.176, 9.461, 10.768], [6.625, 2.965, 11.102], [2.056, 1.378, 8.973], [4.817, 3.764, 13.497], [9.39, 8.32, 9.977], [10.12, 8.723, 12.571], [6.694, 6.709, 10.378], [5.638, 0.274, 17.252], [10.154, 4.323, 10.621], [3.007, 2.202, 13.308], [1.498, 8.148, 5.374], [10.365, 4.466, 8.961], [9.047, 1.699, 14.928], [6.758, 9.815, 5.743], [2.825, 8.132, 7.585], [5.711, 3.512, 9.905], [8.307, 6.558, 8.254], [2.994, 7.885, 5.977], [3.991, 8.301, 9.982], [2.768, 0.128, 9.718], [2.447, 0.807, 12.69], [8.932, 0.849, 6.793], [9.225, 0.197, 11.173], [9.318, 9.075, 5.476], [3.603, 5.219, 7.054], [0.397, 2.699, 7.046], [4.455, 2.186, 7.441], [5.073, 0.924, 6.604], [4.39, 4.226, 10.547], [2.0, 8.588, 11.525], [5.297, 2.321, 8.84], [10.45, 8.149, 7.583], [1.056, 3.74, 8.155], [5.71, 3.216, 18.067], [9.045, 8.014, 8.413], [8.076, 9.159, 7.835], [2.07, 5.751, 25.566], [5.569, 9.951, 21.954], [9.066, 5.751, 25.563], [9.078, 8.77, 20.071], [9.073, 9.917, 21.83], [3.776, 6.038, 21.512], [0.302, 9.714, 16.087], [7.343, 0.868, 21.535], [9.059, 2.942, 25.622], [2.065, 0.501, 25.572], [0.317, 1.793, 25.2], [0.321, 0.539, 23.617], [9.141, 3.534, 20.132], [9.073, 9.63, 24.103], [9.071, 0.502, 25.574], [0.316, 3.265, 23.814], [3.818, 7.041, 25.199], [3.888, 2.15, 19.867], [8.967, 6.594, 16.697], [5.568, 8.191, 25.626], [7.299, 6.143, 21.53], [5.564, 0.5, 25.559], [2.022, 8.682, 20.361], [7.326, 0.534, 23.616], [2.069, 4.378, 24.095], [9.106, 1.993, 21.683], [0.254, 2.192, 19.717], [3.806, 1.022, 15.349], [5.572, 3.409, 20.265], [0.409, 10.054, 19.91], [9.063, 4.376, 24.097], [7.304, 5.787, 23.616], [0.276, 6.131, 21.494], [3.83, 0.794, 21.503], [2.373, 3.598, 18.128], [5.561, 4.381, 24.099], [2.07, 2.943, 25.623], [9.008, 7.257, 21.612], [2.068, 8.193, 25.624], [2.057, 7.222, 21.781], [2.011, 9.91, 21.99], [5.526, 4.644, 21.96], [7.322, 8.511, 23.814], [7.202, 4.815, 20.022], [5.563, 5.749, 25.577], [3.673, 9.928, 20.042], [3.806, 0.532, 23.611], [0.416, 4.755, 20.032], [5.569, 9.622, 24.095], [5.561, 2.941, 25.623], [2.13, 4.652, 21.919], [3.819, 8.508, 23.806], [5.597, 1.963, 21.697], [3.813, 1.792, 25.192], [2.043, 3.4, 20.153], [3.815, 3.255, 23.798], [5.523, 7.156, 21.552], [7.317, 7.04, 25.2], [0.321, 8.511, 23.804], [0.322, 5.788, 23.611], [7.311, 3.261, 23.804], [0.295, 0.864, 21.489], [0.321, 7.045, 25.194], [2.07, 9.629, 24.097], [3.822, 5.784, 23.615], [5.79, 10.334, 15.268], [3.865, 4.726, 19.965], [0.313, 7.555, 19.88], [7.314, 1.795, 25.195], [9.073, 8.191, 25.626], [2.044, 1.922, 21.609], [9.059, 4.72, 21.883], [3.22, 5.922, 14.004], [7.459, 0.958, 18.017], [5.85, 1.553, 14.095], [8.523, 3.172, 14.463], [3.02, 5.745, 18.025], [7.257, 10.151, 19.918], [8.931, 9.72, 18.081], [9.547, 4.437, 16.054], [3.473, 7.319, 19.63], [2.362, 0.186, 17.625], [3.06, 4.441, 12.167], [6.986, 4.573, 16.087], [7.506, 5.836, 18.023], [8.948, 8.672, 16.044], [0.312, 0.592, 17.772], [9.725, 1.176, 13.521], [7.439, 7.479, 19.588], [2.483, 7.098, 16.339], [6.926, 3.777, 12.985], [0.944, 4.772, 11.467], [5.291, 7.055, 14.45], [5.509, 8.737, 20.088], [2.433, 9.49, 15.782], [0.905, 5.237, 15.269], [4.378, 8.93, 14.999], [3.781, 1.798, 17.546], [5.227, 7.766, 12.46], [8.92, 4.076, 18.178], [6.899, 8.607, 15.252], [7.392, 2.247, 19.869]]}, "structure_after_r2SCAN": {"cell_angstrom": [10.5, 10.5, 31.0], "elements": "Si Si O O O Si O Si Si O O Si O O Si O O O O O O Si O O Si Si Si Si O O O Si O O O O Si O Si O O O O O Si O O O Si O O Si O Si O O Si O O O Si O Si O O O O O Si O Si O O O O Hf O Hf O Hf O O Hf O Hf Hf O O Hf O O O Hf O Hf O Hf O O O Hf O Hf O Hf Hf O Hf O O O O O O O O O O O O Hf O O O O Hf Hf O O Hf O O O Hf Hf Hf O Hf O O Hf O O O O Y O O Y O O Y O O Y O Y Y Y O O O Y O Y Y Y O O Y O O O O", "tags": "011011000100011110110110101111011001110111111100100100111010000011000100212111112222122221121212211111221112212111212121221212121222212221112211111111111111111111111111111111", "positions_angstrom": [[5.265, 9.789, 6.43], [7.585, 5.725, 9.483], [1.143, 7.766, 13.97], [4.364, 3.748, 6.834], [8.679, 5.254, 10.639], [1.032, 8.835, 12.776], [2.082, 4.79, 7.485], [4.171, 7.804, 8.443], [0.012, 1.104, 7.157], [3.594, 10.508, 11.945], [4.382, 6.175, 8.162], [0.307, 8.926, 6.165], [2.952, 1.602, 7.64], [9.846, 2.25, 16.022], [8.94, 9.194, 11.261], [4.224, 3.466, 15.64], [4.875, 5.815, 16.912], [5.263, 8.869, 7.807], [9.629, 2.893, 11.14], [7.523, 8.703, 11.826], [6.665, 4.502, 8.955], [4.261, 2.501, 14.168], [1.808, 2.919, 9.416], [0.81, 10.486, 6.268], [9.957, 1.453, 11.755], [8.231, 9.89, 6.402], [1.921, 6.533, 14.735], [6.528, 7.386, 11.794], [1.625, 10.219, 13.507], [1.085, 1.209, 11.568], [0.596, 0.721, 8.655], [5.379, 4.329, 16.4], [7.845, 0.792, 15.349], [3.448, 6.298, 5.794], [4.139, 8.991, 5.504], [6.863, 6.234, 12.936], [3.145, 9.466, 10.734], [6.564, 3.016, 11.105], [2.056, 1.378, 8.973], [4.652, 3.895, 13.304], [9.364, 8.332, 9.974], [9.96, 8.886, 12.511], [6.617, 6.773, 10.292], [5.501, 0.429, 17.04], [10.084, 4.394, 10.59], [2.865, 2.29, 13.123], [1.498, 8.148, 5.374], [10.365, 4.466, 8.961], [8.947, 1.843, 14.7], [6.758, 9.815, 5.743], [2.825, 8.132, 7.585], [5.687, 3.53, 9.871], [8.307, 6.558, 8.254], [2.994, 7.885, 5.977], [3.95, 8.292, 9.972], [2.8, 0.134, 9.677], [2.343, 0.865, 12.547], [8.932, 0.849, 6.793], [9.092, 0.292, 11.018], [9.318, 9.075, 5.476], [3.603, 5.219, 7.054], [0.397, 2.699, 7.046], [4.455, 2.186, 7.441], [5.073, 0.924, 6.604], [4.353, 4.282, 10.416], [1.877, 8.656, 11.421], [5.297, 2.321, 8.84], [10.45, 8.149, 7.583], [1.056, 3.74, 8.155], [5.58, 3.397, 17.745], [9.045, 8.014, 8.413], [8.076, 9.159, 7.835], [1.913, 6.091, 25.193], [5.423, 10.253, 21.575], [8.909, 6.091, 25.19], [8.922, 9.038, 19.724], [8.917, 10.219, 21.49], [3.628, 6.347, 21.122], [0.201, 9.886, 15.835], [7.198, 1.154, 21.174], [8.902, 3.281, 25.249], [1.908, 0.84, 25.199], [0.16, 2.132, 24.827], [0.164, 0.879, 23.244], [8.99, 3.807, 19.787], [8.915, 9.97, 23.73], [8.914, 0.842, 25.201], [0.159, 3.605, 23.441], [3.661, 7.38, 24.825], [3.748, 2.416, 19.567], [8.85, 6.744, 16.31], [5.41, 8.53, 25.252], [7.141, 6.44, 21.131], [5.406, 0.84, 25.186], [1.878, 8.97, 19.978], [7.168, 0.873, 23.243], [1.912, 4.718, 23.722], [8.952, 2.296, 21.352], [0.09, 2.456, 19.392], [3.667, 1.151, 15.154], [5.431, 3.685, 19.927], [0.231, 10.312, 19.588], [8.906, 4.716, 23.724], [7.147, 6.127, 23.243], [0.135, 6.428, 21.11], [3.694, 1.064, 21.148], [2.221, 3.753, 17.828], [5.404, 4.72, 23.726], [1.913, 3.283, 25.25], [8.855, 7.552, 21.25], [1.911, 8.533, 25.251], [1.911, 7.533, 21.41], [1.867, 10.206, 21.616], [5.38, 4.965, 21.59], [7.165, 8.851, 23.44], [7.045, 5.08, 19.647], [5.406, 6.088, 25.204], [3.545, 10.199, 19.689], [3.649, 0.871, 23.238], [0.276, 5.034, 19.659], [5.411, 9.962, 23.722], [5.403, 3.281, 25.25], [1.969, 4.971, 21.555], [3.662, 8.847, 23.432], [5.464, 2.269, 21.367], [3.656, 2.131, 24.819], [1.881, 3.653, 19.836], [3.658, 3.595, 23.425], [5.367, 7.465, 21.14], [7.16, 7.38, 24.827], [0.164, 8.851, 23.43], [0.165, 6.128, 23.238], [7.153, 3.601, 23.431], [0.133, 1.153, 21.137], [0.164, 7.384, 24.821], [1.912, 9.969, 23.724], [3.665, 6.124, 23.241], [5.641, 10.478, 15.052], [3.713, 4.983, 19.615], [0.165, 7.822, 19.505], [7.156, 2.134, 24.821], [8.916, 8.531, 25.253], [1.888, 2.205, 21.28], [8.905, 5.028, 21.506], [3.134, 6.09, 13.779], [7.342, 1.189, 17.679], [5.716, 1.735, 13.949], [8.486, 3.324, 14.217], [2.824, 5.909, 17.694], [7.137, 10.406, 19.572], [8.795, 9.915, 17.746], [9.5, 4.616, 15.779], [3.3, 7.57, 19.246], [2.228, 0.32, 17.432], [2.978, 4.57, 11.967], [6.748, 4.728, 15.676], [7.334, 6.063, 17.613], [8.855, 8.83, 15.701], [0.176, 0.765, 17.483], [9.673, 1.253, 13.365], [7.299, 7.716, 19.208], [2.494, 7.338, 16.068], [6.793, 3.956, 12.929], [0.839, 4.868, 11.464], [5.168, 7.188, 14.309], [5.373, 9.023, 19.655], [2.337, 9.627, 15.606], [0.97, 5.365, 15.278], [4.25, 9.105, 14.733], [3.632, 1.955, 17.309], [5.104, 7.897, 12.318], [8.745, 4.319, 17.827], [6.736, 8.741, 15.176], [7.26, 2.507, 19.525]]}, "run_times": ["melt and quench of 2 cells with the learned potential PET-MAD, 64 runs (174 atoms): 2,222 to 5,512 s each on 4 vCPUs (AMD EPYC, Intel Xeon).", "r²SCAN relaxation, 128 runs (174 atoms): 111 to 937 s each on 16 vCPUs (AMD EPYC, Intel Xeon).", "HSE06 single point, 4 runs (174 atoms): 446 to 554 s each on 16 vCPUs (AMD EPYC)."]}